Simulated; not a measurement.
{"material": "amorphous SiO₂/largely crystalline HfO₂ with an oxide layer of Mo, at 3.6×10¹⁴ cations/cm²", "family": "thinner and thicker dipole layers between amorphous silica and largely crystalline hafnia", "design": {"dopant": "Mo", "codopant": null, "share": 50, "cations": 4}, "added_cations_1e14_per_cm2": {"Mo": 3.63}, "method": "Learned potentials made this structure. NEP89 quenched the two films, and PET-MAD relaxed them, and then, with every mass set to 25 u, melted the middle of the stack at 5000 K, held it at 3200 K for 4.5 ps, cooled it to 1400 K in 9 ps and then to 100 K, and relaxed it. r²SCAN at 500 eV (PAW, Γ point, dipole correction) then relaxed it for up to 12 steps, towards 0.12 eV/Å. Atoms tagged 0 stayed where the potentials put them, and those tagged 2 moved as one body. The undoped stacks' and crystalline oxides' values were calculated beforehand in the DFT code, with the same PAW files. A threshold shift is the vacuum step of a blank, which is the same stack with a layer of HfO₂, less this stack's. The blank's layer has as many cations as this one. What HSE06 adds to the blank is taken from a blank with eight. No cell was tested for whether bonds still join the silica to the hafnia.", "check_against_measurements": "At this dose the method failed its check. With La, Al and Y, mean shifts from the blank were 0.165 V off, where predicting no shift gives 0.166, though the three came out in the measured order. From the stack with no layer, which wasn't the check's zero, they were 0.05 V off. The measured values were interpolated or scaled from other doses, and the other elements and quantities are unchecked at this one. No measured shift was compared for Mo.", "limits": "There is no silicon channel, gate metal or fixed charge, and the layer was put at the interface by hand. The potentials have no explicit long-range electrostatics. PET-MAD's energies favour large dipoles more than r²SCAN's do, so it probably exaggerates differences between layers. The slab's free faces can set its gap. The melt's height is fixed by an assumed volume for each oxide, which the added thickness mostly repeats.", "note": "This is one small glass. Its step scatters from glass to glass by 0.6 to 1.2 V, depending on the layer, so only the mean of many is a prediction. A state's shares are as the DFT code divides it among the atoms, and another division would give other shares.", "zero_of_the_shifts": "The blank only adds HfO₂ to HfO₂, which should shift nothing, yet its vacuum step lies 0.21 ± 0.05 V from that of the stack with no layer, for an unknown cause. So the zero of these shifts is unsure by about that much, and those from the blank were mostly more negative than the measured ones. This layer's mean shift is negative from the blank and positive from the stack with no layer, so the calculation doesn't show which way it moves a threshold.", "r2SCAN": {"vacuum_step_hafnia_less_silica_eV": -0.992, "slab_gap_eV": 3.044, "highest_filled_state_shares": {"O": 0.95, "Si": 0.0, "Hf": 0.05, "Mo": 0.0}, "lowest_empty_state_shares": {"O": 0.4, "Si": 0.01, "Hf": 0.03, "Mo": 0.55}, "threshold_shift_V": -0.927, "largest_force_left_eV_per_angstrom": 0.097, "dopants": {"Mo": {"effective_coordination_number": 3.87, "oxygen_bond_angstrom": 1.769, "share_of_its_oxygens_on_Si": 0.35, "share_of_its_oxygens_on_Hf": 0.41}}, "Si_O_Si_bridges": 45, "oxygens_on_one_Si": 6, "O_O_bonds": 0}, "structure_from_the_learned_potentials": {"cell_angstrom": [10.5, 10.5, 29.0], "elements": "O O O O O O O O Si O Si O O O Si O Si O O Si O Si O O Si Si Si O O O Si O O O Si O Si O O O Si O O O O O O O O Si Si Si Si O Si O O O O Si O O Si O Si O Si O O O Si Si Hf O O Hf Hf O O O O Hf O O O O O Hf O Hf O O O O Hf O O Hf O Hf O Hf O O O O O O Hf O O O O Hf Hf Hf O Hf O O Hf O O O Hf O Hf O O O Hf Hf O O Hf O Hf O O O Hf O Hf O O O O O O Mo O O Mo O Mo O O O Mo O", "tags": "0010101011011011001010000001111001010101011010001010001011110011101010112121222212122121111211212112121222112222121121221121221221221121111212111111111111111111", "positions_angstrom": [[5.346, 7.885, 5.639], [6.791, 5.822, 6.04], [6.613, 0.783, 10.635], [0.037, 2.566, 6.855], [5.864, 5.65, 12.15], [3.437, 4.273, 8.274], [8.516, 5.188, 12.23], [1.665, 0.792, 5.886], [3.726, 8.663, 11.405], [8.809, 10.07, 10.105], [1.586, 2.216, 6.649], [7.21, 5.11, 9.942], [0.26, 6.502, 11.706], [2.336, 8.826, 7.385], [7.316, 10.264, 9.543], [1.653, 3.335, 10.036], [7.77, 0.373, 6.487], [4.191, 5.452, 6.015], [6.853, 3.244, 11.612], [1.474, 7.513, 7.862], [4.875, 1.69, 12.42], [8.383, 5.905, 6.309], [7.542, 0.557, 8.083], [5.347, 9.317, 7.835], [9.937, 8.491, 6.099], [5.214, 8.133, 8.95], [2.143, 9.734, 6.024], [3.16, 9.362, 14.998], [5.004, 8.17, 12.214], [2.436, 7.84, 11.899], [9.959, 10.313, 11.186], [5.153, 6.782, 8.034], [8.458, 3.424, 8.174], [2.275, 1.964, 12.149], [2.932, 2.97, 9.089], [3.495, 10.257, 11.352], [5.375, 6.476, 6.437], [9.01, 7.657, 16.712], [8.534, 5.994, 7.934], [0.507, 9.13, 10.901], [9.028, 3.075, 6.676], [7.181, 1.392, 13.319], [9.82, 4.816, 9.975], [8.937, 9.77, 6.188], [0.264, 3.783, 12.159], [9.098, 7.178, 5.562], [3.725, 9.862, 5.583], [1.899, 6.135, 7.082], [6.584, 8.766, 9.71], [8.52, 4.809, 9.044], [5.633, 6.972, 13.076], [2.922, 4.879, 6.843], [5.168, 9.394, 6.206], [10.449, 7.977, 7.553], [9.529, 9.401, 14.143], [0.84, 8.941, 5.32], [3.951, 8.16, 9.884], [0.039, 1.328, 11.016], [9.426, 10.127, 12.711], [1.012, 2.598, 11.338], [6.382, 10.398, 5.774], [2.355, 1.893, 8.035], [1.126, 7.641, 10.96], [3.941, 2.146, 10.063], [6.406, 1.755, 11.908], [8.192, 1.866, 5.979], [3.619, 1.362, 11.478], [2.261, 3.598, 6.051], [1.502, 7.193, 9.449], [8.988, 4.465, 5.824], [9.992, 5.093, 11.566], [7.092, 4.825, 11.53], [3.968, 2.418, 23.255], [7.007, 9.489, 18.096], [2.68, 4.171, 23.625], [5.724, 7.819, 18.222], [1.303, 4.17, 22.155], [0.181, 9.421, 21.859], [7.961, 5.914, 21.665], [7.955, 9.415, 21.664], [5.917, 0.92, 16.153], [3.965, 9.418, 23.256], [9.627, 2.403, 18.032], [5.434, 5.919, 21.857], [5.119, 7.668, 23.676], [6.799, 4.071, 20.013], [2.707, 9.419, 21.673], [5.688, 3.966, 18.209], [1.577, 7.831, 19.744], [0.264, 4.09, 18.547], [6.93, 2.394, 18.048], [7.925, 7.667, 23.617], [6.851, 7.708, 19.983], [6.348, 7.508, 16.217], [1.302, 7.671, 22.157], [9.31, 7.522, 19.712], [2.674, 0.669, 23.627], [3.057, 9.435, 19.521], [4.147, 7.646, 19.706], [3.971, 5.918, 23.253], [9.352, 0.679, 19.911], [6.554, 4.17, 22.15], [4.114, 0.661, 19.833], [10.366, 7.671, 23.68], [5.121, 4.169, 23.678], [2.677, 7.671, 23.628], [1.605, 2.483, 18.138], [1.619, 4.171, 20.087], [9.214, 9.418, 23.248], [2.711, 5.922, 21.672], [0.183, 2.421, 21.859], [5.43, 9.421, 21.86], [4.414, 2.329, 18.028], [9.216, 2.42, 23.249], [5.611, 0.663, 18.348], [0.308, 0.799, 18.496], [5.117, 0.67, 23.68], [3.036, 2.473, 19.524], [7.924, 0.671, 23.613], [10.364, 0.67, 23.677], [0.03, 7.351, 18.102], [5.583, 9.707, 14.115], [7.927, 4.172, 23.626], [6.554, 5.85, 18.227], [6.547, 0.67, 22.148], [7.957, 2.428, 21.665], [8.36, 9.37, 19.569], [0.186, 5.922, 21.864], [10.368, 4.168, 23.679], [1.6, 0.609, 20.015], [1.3, 0.67, 22.155], [9.215, 5.918, 23.251], [6.817, 0.7, 20.02], [9.45, 7.827, 14.206], [6.55, 7.67, 22.147], [2.585, 5.005, 15.551], [2.871, 6.05, 19.516], [3.973, 6.59, 17.393], [10.045, 9.456, 18.188], [2.709, 2.416, 21.673], [8.092, 5.82, 19.566], [5.431, 2.421, 21.86], [8.212, 2.385, 19.599], [9.348, 4.098, 19.988], [4.456, 9.455, 17.98], [7.021, 7.424, 13.69], [8.06, 5.404, 15.408], [5.203, 4.412, 16.182], [1.988, 10.238, 17.529], [7.938, 7.078, 15.39], [1.368, 7.75, 16.365], [0.374, 10.037, 14.894], [1.764, 9.385, 15.926], [1.435, 5.781, 18.131], [4.081, 5.723, 15.798], [8.284, 9.98, 15.09], [9.449, 5.585, 18.019], [4.066, 4.386, 19.394], [6.678, 0.293, 14.723], [4.506, 6.54, 14.2]]}, "structure_after_r2SCAN": {"cell_angstrom": [10.5, 10.5, 29.0], "elements": "O O O O O O O O Si O Si O O O Si O Si O O Si O Si O O Si Si Si O O O Si O O O Si O Si O O O Si O O O O O O O O Si Si Si Si O Si O O O O Si O O Si O Si O Si O O O Si Si Hf O O Hf Hf O O O O Hf O O O O O Hf O Hf O O O O Hf O O Hf O Hf O Hf O O O O O O Hf O O O O Hf Hf Hf O Hf O O Hf O O O Hf O Hf O O O Hf Hf O O Hf O Hf O O O Hf O Hf O O O O O O Mo O O Mo O Mo O O O Mo O", "tags": "0010101011011011001010000001111001010101011010001010001011110011101010112121222212122121111211212112121222112222121121221121221221221121111212111111111111111111", "positions_angstrom": [[5.346, 7.885, 5.639], [6.791, 5.822, 6.04], [6.601, 0.828, 10.614], [0.037, 2.566, 6.855], [5.959, 5.725, 12.204], [3.437, 4.273, 8.274], [8.578, 5.207, 12.219], [1.665, 0.792, 5.886], [3.816, 8.655, 11.5], [8.795, 10.095, 10.207], [1.586, 2.216, 6.649], [7.221, 5.087, 9.96], [0.33, 6.498, 11.673], [2.336, 8.826, 7.385], [7.328, 10.281, 9.564], [1.684, 3.379, 10.038], [7.77, 0.373, 6.487], [4.191, 5.452, 6.015], [6.881, 3.267, 11.692], [1.474, 7.513, 7.862], [4.9, 1.724, 12.434], [8.383, 5.905, 6.309], [7.542, 0.557, 8.083], [5.347, 9.317, 7.835], [9.937, 8.491, 6.099], [5.214, 8.133, 8.95], [2.143, 9.734, 6.024], [3.506, 9.469, 14.969], [5.068, 8.209, 12.385], [2.476, 7.87, 11.931], [10.045, 10.35, 11.172], [5.153, 6.782, 8.034], [8.458, 3.424, 8.174], [2.293, 1.947, 12.136], [2.932, 2.97, 9.089], [3.584, 10.25, 11.392], [5.375, 6.476, 6.437], [9.521, 7.619, 16.688], [8.534, 5.994, 7.934], [0.551, 9.14, 10.84], [9.028, 3.075, 6.676], [7.259, 1.304, 13.271], [9.835, 4.822, 9.956], [8.937, 9.77, 6.188], [0.296, 3.782, 12.147], [9.098, 7.178, 5.562], [3.725, 9.862, 5.583], [1.899, 6.135, 7.082], [6.6, 8.782, 9.696], [8.52, 4.809, 9.044], [5.83, 7.026, 13.19], [2.922, 4.879, 6.843], [5.168, 9.394, 6.206], [10.449, 7.977, 7.553], [9.872, 9.529, 14.185], [0.84, 8.941, 5.32], [4.041, 8.116, 9.985], [0.099, 1.358, 10.891], [9.722, 10.27, 12.763], [1.05, 2.609, 11.318], [6.382, 10.398, 5.774], [2.355, 1.893, 8.035], [1.191, 7.661, 10.956], [3.938, 2.128, 10.054], [6.433, 1.763, 11.926], [8.192, 1.866, 5.979], [3.655, 1.361, 11.485], [2.261, 3.598, 6.051], [1.566, 7.207, 9.444], [8.988, 4.465, 5.824], [10.043, 5.099, 11.545], [7.138, 4.845, 11.563], [4.54, 2.418, 23.383], [7.526, 9.481, 18.209], [3.251, 4.171, 23.753], [6.249, 7.813, 18.357], [1.874, 4.17, 22.284], [0.752, 9.42, 21.987], [8.532, 5.913, 21.793], [8.527, 9.415, 21.792], [6.318, 0.987, 16.258], [4.537, 9.418, 23.384], [10.157, 2.403, 18.165], [6.005, 5.919, 21.986], [5.691, 7.668, 23.805], [7.347, 4.061, 20.132], [3.278, 9.418, 21.801], [6.218, 3.967, 18.343], [2.139, 7.853, 19.853], [0.792, 4.098, 18.676], [7.456, 2.385, 18.171], [8.496, 7.667, 23.745], [7.407, 7.717, 20.107], [6.822, 7.497, 16.334], [1.874, 7.671, 22.285], [9.853, 7.522, 19.777], [3.246, 0.668, 23.755], [3.605, 9.416, 19.671], [4.707, 7.639, 19.858], [4.542, 5.918, 23.381], [9.907, 0.672, 20.032], [7.126, 4.17, 22.278], [4.664, 0.66, 19.963], [10.937, 7.671, 23.809], [5.693, 4.169, 23.806], [3.248, 7.671, 23.757], [2.138, 2.494, 18.28], [2.164, 4.184, 20.208], [9.785, 9.418, 23.376], [3.282, 5.922, 21.8], [0.755, 2.42, 21.987], [6.001, 9.42, 21.988], [4.941, 2.338, 18.171], [9.787, 2.419, 23.377], [6.127, 0.661, 18.481], [0.844, 0.799, 18.607], [5.688, 0.67, 23.808], [3.568, 2.479, 19.653], [8.495, 0.671, 23.741], [10.935, 0.669, 23.805], [0.511, 7.343, 18.122], [5.973, 9.57, 14.403], [8.498, 4.172, 23.754], [7.074, 5.856, 18.37], [7.118, 0.67, 22.276], [8.529, 2.427, 21.793], [8.894, 9.377, 19.68], [0.758, 5.921, 21.992], [10.94, 4.168, 23.807], [2.15, 0.588, 20.118], [1.872, 0.67, 22.283], [9.787, 5.917, 23.379], [7.375, 0.687, 20.139], [9.736, 7.953, 14.154], [7.121, 7.67, 22.275], [3.069, 4.866, 15.819], [3.396, 6.061, 19.632], [4.45, 6.576, 17.566], [10.552, 9.453, 18.271], [3.28, 2.416, 21.802], [8.632, 5.823, 19.684], [6.002, 2.42, 21.988], [8.753, 2.378, 19.716], [9.894, 4.107, 20.114], [4.964, 9.45, 18.108], [7.269, 7.411, 13.733], [8.505, 5.454, 15.36], [5.734, 4.432, 16.318], [2.471, 10.318, 17.519], [8.354, 7.125, 15.393], [1.86, 7.789, 16.428], [0.734, 10.078, 14.937], [2.155, 9.445, 15.958], [1.933, 5.802, 18.26], [4.527, 5.679, 15.986], [8.658, 10.105, 15.159], [9.943, 5.571, 18.109], [4.603, 4.396, 19.523], [6.994, 0.31, 14.814], [4.8, 6.566, 14.394]]}, "run_times": ["melt and quench of 2 cells with the learned potential PET-MAD, 64 runs (160 atoms): 2,015 to 5,347 s each on 4 vCPUs (AMD EPYC, Intel Xeon).", "r²SCAN relaxation, 128 runs (160 atoms): 120 to 696 s each on 16 vCPUs (AMD EPYC, Intel Xeon).", "HSE06 single point, 4 runs (160 atoms): 704 to 788 s each on 16 vCPUs (AMD EPYC, Intel Xeon)."]}